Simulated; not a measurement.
{"material": "amorphous Si₂₃As₁₈Se₄₁Te₁₈", "nominal_atomic_percent": {"As": 18.0, "Se": 41.0, "Si": 23.0, "Te": 18.0}, "how_its_cells_were_made": "A learned potential (a NEP) cooled 6 melts of about 100 atoms (starting temperature 1200 K) at 0.7 K/ps, under 0.3 GPa, and another, PET-MAD, annealed them. VASP, in r²SCAN+rVV10 without spin, then relaxed each glass's atoms and volume at 0 K. The melts were cooled under a load, which was chosen to bring six trial glasses near their measured densities. So fast a quench leaves more disorder than a real glass has, and the composition may really crystallise or unmix.", "cell": "Number 6 of 6. One cell's values scatter about the glass's.", "atoms_in_the_cell": {"As": 18, "Se": 41, "Si": 23, "Te": 18}, "structure": {"method": "A learned potential's quench, last relaxed in r²SCAN+rVV10 by our DFT code.", "cubic_cell_side_angstrom": 14.609, "positions_angstrom": {"As": [[6.64, 3.82, 3.92], [3.26, 6.47, 8.78], [1.07, 12.52, 1.18], [0.48, 13.31, 8.07], [2.94, 12.37, 5.37], [3.75, 10.75, 2.0], [13.08, 6.91, 13.28], [9.2, 5.78, 1.6], [13.25, 9.18, 12.03], [8.26, 6.8, 3.75], [4.56, 8.39, 1.91], [11.43, 6.17, 2.58], [12.11, 13.55, 10.35], [10.35, 8.09, 3.95], [10.46, 1.7, 8.94], [4.81, 10.61, 13.54], [1.66, 10.17, 0.73], [2.35, 10.36, 4.03]], "Se": [[11.91, 8.76, 10.05], [14.51, 10.05, 6.74], [0.45, 1.43, 1.69], [6.25, 13.35, 6.85], [4.5, 2.3, 12.21], [0.29, 5.24, 1.87], [12.51, 0.57, 8.59], [8.9, 0.37, 0.23], [9.05, 14.32, 8.87], [1.29, 1.74, 10.07], [9.03, 0.99, 5.32], [2.24, 3.73, 4.62], [3.71, 4.12, 8.3], [3.81, 13.89, 10.11], [13.48, 12.51, 0.21], [1.79, 14.44, 13.21], [2.18, 7.18, 5.78], [5.63, 10.3, 11.3], [0.07, 3.42, 7.37], [6.97, 13.94, 11.68], [7.96, 11.52, 13.97], [3.15, 1.02, 6.82], [7.66, 3.86, 13.5], [8.86, 7.94, 12.26], [11.48, 10.56, 12.96], [10.26, 11.07, 1.73], [11.41, 14.06, 3.05], [1.04, 13.72, 4.66], [9.01, 11.14, 10.22], [9.76, 4.37, 5.88], [0.9, 7.2, 13.51], [13.25, 10.79, 3.57], [3.09, 9.99, 8.23], [3.6, 4.92, 0.21], [13.04, 3.08, 4.12], [6.78, 2.43, 7.6], [5.24, 8.28, 14.26], [9.69, 5.64, 9.42], [7.05, 6.78, 6.97], [5.24, 14.0, 0.42], [7.52, 13.02, 3.19]], "Si": [[5.48, 1.61, 1.05], [2.21, 0.16, 8.73], [1.44, 8.53, 7.49], [0.09, 4.2, 5.22], [9.21, 6.11, 7.23], [1.32, 5.16, 14.44], [7.38, 11.7, 11.76], [2.88, 0.86, 11.48], [13.67, 3.3, 1.9], [12.22, 12.15, 2.07], [10.22, 9.54, 11.37], [1.67, 11.47, 7.18], [0.63, 11.87, 3.4], [7.65, 2.34, 0.4], [7.94, 2.96, 5.71], [7.81, 0.42, 7.16], [7.38, 12.12, 5.29], [8.08, 7.08, 10.27], [7.25, 13.72, 13.94], [2.27, 3.16, 6.84], [3.76, 2.67, 14.38], [1.56, 1.8, 14.33], [9.73, 12.52, 3.41]], "Te": [[9.79, 11.63, 5.77], [0.73, 6.99, 9.33], [5.26, 1.63, 3.57], [11.62, 3.41, 0.5], [5.9, 10.04, 5.26], [11.96, 8.02, 0.77], [14.48, 12.37, 10.4], [6.34, 5.35, 10.7], [2.35, 10.52, 12.81], [7.03, 9.07, 2.9], [12.47, 0.56, 12.37], [3.97, 6.57, 11.28], [8.96, 3.28, 2.51], [14.35, 6.72, 5.13], [10.33, 2.06, 11.57], [10.98, 7.72, 6.49], [7.53, 8.83, 8.5], [0.33, 3.47, 12.9]]}}, "density": {"method": "The volume that VASP's r²SCAN+rVV10 gave after the learned potential's quench.", "known_error": "It was about 4% under the measured density in 32 chalcogenide glasses and films.", "g_per_cm3": 4.01}, "thermal_conductivity": {"method": "Calculated by the harmonic theory of Allen and Feldman, in r²SCAN+rVV10 without spin, by our plane-wave PAW DFT code. That relaxed the cell's atoms again at its volume, to 0.003 eV/Å, and found its force constants by perturbation theory, at 300 eV and Γ. They were interpolated to 4×4×4 wavevectors, with the long-ranged forces of the Born charges. A mode's diffusivity sums its couplings to the others by the heat flux, and we gave that sum's delta function a Gaussian's standard deviation of 0.45 meV, which is four spacings of the lower half of the modes. The modes have Bose–Einstein statistics, and the structure is frozen at every temperature. Anharmonicity, the long free paths of sound waves, any electrons' heat and a film's interfaces are left out.", "known_error": "It usually reads low, and it failed its check on changes. For about 35 chalcogenide glasses and films at room temperature, it gave a median of about 0.75 of the measured value, and 0.6 to 1.15 for eight in ten. Most bulk selenides read about 0.7, as did Ge₂Sb₂Te₅, the best-measured film, while one laboratory's films and two Te-rich glasses mostly read high. It followed the changes among bulk Ge–Ga–Se glasses, but among like tellurides it did worse than assuming none. Other temperatures are unchecked, and many such glasses soften or crystallise below 600 K.", "at_300_k_w_per_m_k": 0.131, "along_x_y_and_z_at_300_k_w_per_m_k": [0.119, 0.132, 0.141], "by_temperature_w_per_m_k": {"100 K": 0.115, "150 K": 0.123, "200 K": 0.127, "250 K": 0.129, "300 K": 0.131, "400 K": 0.132, "500 K": 0.133, "600 K": 0.134}}, "dielectric_response": {"method": "Perturbation theory in r²SCAN+rVV10 by our DFT code, on one shifted k-point, with the ions' part from the harmonic modes at Γ. One soft mode can dominate that part in a cell.", "known_error": "These weren't checked against measurements, and defect levels in a quenched cell's gap can inflate them. In 99 chalcogenide cells the electronic constant was a median 6% above that of a method in VASP, and the static one 9%.", "electronic_dielectric_constant": 6.75, "static_dielectric_constant": 8.79, "mean_born_charges_e": {"As": 0.59, "Se": -1.26, "Si": 2.11, "Te": -0.41}}, "run_times": ["r²SCAN+rVV10 relaxation, perturbation theory with a field and Allen–Feldman sums in our DFT code (100 atoms): 1,016 s on 16 vCPUs (AMD EPYC)."]}